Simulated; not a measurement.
{"formula": "ScAu8", "space_group": "I4/mmm", "property": "relaxed structure and formation energy", "method": {"name": "r²SCAN", "program": "dft", "known_error": "On alloys and other crystals with few anions or none in our tests, it missed measured formation enthalpies by 0.05 eV per atom and volumes by 1.5% on average. Its competing phases and elements may have used any of our builds. Put on one zero, their energies agreed within 0.13 meV per atom in nine of ten, but about one magnetic run in fifty ended in another state."}, "notes": ["A learned potential took the relaxation's first steps, and DFT finished it. No distortion of lower symmetry was looked for, except any that an order of spins or orbitals brings, so the crystal may be unstable against one.", "The values with spin–orbit coupling rest on a further run, with no atom moved. All the others leave it out.", "The hull is built from a list of measured and predicted phases of these elements, in the same method. Most of those were relaxed by a learned potential and then loosely by DFT, which in a few left the potential's cell as it was.", "In our tests the cohesive energies of 22 transition metals missed by 0.4 eV per atom on average, and a compound carries its elements' errors in proportion.", "The states at the Fermi level are averaged over about 0.1 eV.", "A label such as Au1 counts that element's sites, in the structure's order.", "The formation energy is relative to hcp Sc (ferromagnetic in r²SCAN, unlike the real metal; the moments lower that metal by about 40 meV per Sc atom) and fcc Au.", "Our list of phases has no other structure of this formula, so none was compared."], "values": {"formation_energy_eV_per_atom": -0.274, "energy_above_hull_meV_per_atom": 50, "cohesive_energy_eV_per_atom": 3.76, "band_gap_eV": 0.0, "states_at_fermi_level_per_eV_per_atom": 0.39, "unenhanced_sommerfeld_coefficient_mJ_per_K2_per_mol_of_atoms": 0.93, "density_g_per_cm3": 16.81, "volume_Å3_per_atom": 17.79, "magnetic_order": "none", "formation_energy_with_spin_orbit_eV_per_atom": -0.279, "band_gap_with_spin_orbit_eV": 0.0, "states_at_fermi_level_with_spin_orbit_per_eV_per_atom": 0.41, "dimensions_of_bonding": 3, "is_polar": false, "nearest_neighbours_Å": {"Au–Au": 2.87, "Sc–Au": 2.89}, "neighbours": {"Sc": "12 Au (4 at 2.89 and 8 at 2.91 Å) [cuboctahedron]", "Au1": "10 Au at 2.87 to 2.99 Å and 2 Sc at 2.91 Å [cuboctahedron]", "Au2": "1 Sc at 2.89 Å and 11 Au at 2.92 to 2.97 Å [cuboctahedron]"}, "lowest_mixture_of_other_formulas": [{"formula": "ScAu4", "space_group": "I4/m", "share_of_atoms": 0.556, "formation_energy_eV_per_atom": -0.582, "structure_is_from": "the Materials Project"}, {"formula": "Au", "share_of_atoms": 0.444}], "energy_above_that_mixture_meV_per_atom": 50}, "structure": {"cell": {"a": 8.755, "c": 4.177}, "sites": [["Sc", "2a", 0, 0, 0], ["Au", "8h", 0.3363, 0.3363, 0], ["Au", "8i", 0.3305, 0, 0]], "relaxed_in": "r²SCAN", "before_relaxation": {"source": "a calculated one from the Alexandria database", "space_group": "I4/mmm", "cell": {"a": 8.821, "c": 4.159}, "sites": [["Sc", "2a", 0, 0, 0], ["Au", "8h", 0.3366, 0.3366, 0], ["Au", "8i", 0.3308, 0, 0]]}}, "notes_on_the_results": {"notes": ["The relaxed crystal is itself among the listed phases, one from Alexandria.", "No lower state came from starting with parallel or opposed spins."]}, "run_times": {"relaxation_and_ground_state": ["The learned potential PET-MAD, first guess at the structure, which DFT may not use (9 atoms): 10 s on 4 vCPUs (Intel Xeon).", "r²SCAN single point, 7 runs: from 9 s (9 atoms, 192 k-points, light settings) to 34 s (18 atoms, 96 k-points, spin-polarised, light settings) on 4 vCPUs (AMD EPYC), summing to 1.9 min.", "r²SCAN single point, 2 runs (18 atoms, 96 k-points, spin-polarised, light settings): 14 to 15 s each on 16 vCPUs (AMD EPYC).", "r²SCAN relaxation, 2 runs (9 atoms, 6 steps): 9 s (320 k-points) and 15 s (648 k-points) on 16 vCPUs (AMD EPYC).", "r²SCAN single point with band energies (9 atoms, 320 k-points, bands at 145 k-points): 11 s on 16 vCPUs (AMD EPYC).", "r²SCAN single point with density of states (9 atoms, 192 k-points, 1,536-point k-mesh for the density of states): 21 s on 4 vCPUs (AMD EPYC).", "r²SCAN+SOC single point with density of states (9 atoms, 192 k-points, 1,536-point k-mesh for the density of states): 29 s on 16 vCPUs (AMD EPYC).", "Together these used 35 vCPU-minutes."]}}